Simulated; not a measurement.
{"formula": "C16H16O14U", "space_group": "P-1", "property": "refractive index and optical absorption", "method": {"name": "r²SCAN+rVV10 by independent particles, moved to HSE06's gap, without excitons, local fields, phonons or spin–orbit coupling", "program": "dft", "known_error": "In our tests on 54 crystals with direct gaps over 1.2 eV, it missed the refractive index measured below the gap by 3% on average, while Abbe numbers were about a quarter too high, and absorption near the edge was often only half the measured."}, "notes": ["The onsets share the error of HSE06's gap. In our three tests on gaps that end in an empty f level, HSE06 without spin–orbit coupling lay 0 to 1.1 eV above the measured optical gap.", "Coordinates of k are in the reciprocal axes of the conventional cell.", "The remaining notes are on the crystal's structure and ground state.", "The gap in r²SCAN+rVV10 is typically 20 to 30% too narrow, by our tests.", "With spin–orbit coupling a gap in r²SCAN+rVV10 is usually too narrow, so it needn't be nearer the real one than the gap without."], "caution": "Some of these results are doubtful; see the notes after them.", "structure": {"cell": {"a": 5.46, "b": 6.449, "c": 13.662, "alpha": 98.72, "beta": 91.72, "gamma": 113}, "sites": [["U", "1a", 0, 0, 0], ["H", "2i", 0.0936, 0.9594, 0.3322], ["H", "2i", 0.14, 0.6449, 0.2033], ["H", "2i", 0.2379, 0.8076, 0.4126], ["H", "2i", 0.3985, 0.5995, 0.5124], ["H", "2i", 0.4278, 0.8293, 0.1956], ["H", "2i", 0.3936, 0.7396, 1.0043], ["H", "2i", 0.4575, 0.6452, 0.9005], ["H", "2i", 0.4444, 0.6102, 0.2925], ["C", "2i", 0.0145, 0.9455, 0.6319], ["C", "2i", 0.0533, 0.9393, 0.5306], ["C", "2i", 0.0848, 0.8696, 0.7986], ["C", "2i", 0.1154, 0.8324, 0.6898], ["C", "2i", 0.1988, 0.8157, 0.4899], ["C", "2i", 0.2524, 0.7029, 0.6472], ["C", "2i", 0.2945, 0.699, 0.547], ["C", "2i", 0.3336, 0.5616, 0.7057], ["O", "2i", 0.0882, 0.7828, 0.0384], ["O", "2i", 0.1422, 0.2131, 0.1701], ["O", "2i", 0.2532, 0.5272, 0.7877], ["O", "2i", 0.2843, 0.0028, 0.8595], ["O", "2i", 0.3102, 0.7425, 0.2411], ["O", "2i", 0.4621, 0.2748, 0.0322], ["O", "2i", 0.4882, 0.4722, 0.6619]], "relaxed_in": "r²SCAN+rVV10", "starting_structure": "a measured one from the Crystallography Open Database"}, "values": {"refractive_index_at_long_wavelengths": 1.82, "electronic_permittivity": 3.3, "refractive_index_at_589_nm": 1.88, "refractive_index_at_589_nm_by_polarisation": {"at 57° from a": 1.6, "at 46° from c": 1.91, "at 43° from b": 2.1}, "birefringence_at_long_wavelengths": 0.413, "birefringence_at_589_nm": 0.496, "abbe_number": 16, "onset_of_direct_absorption_at_1_per_μm_eV": 3.47, "onset_above_band_gap_eV": 0.56, "onset_of_direct_absorption_at_10_per_μm_eV": 4.0, "direct_absorption_at_589_nm_per_μm": 0, "efficiency_of_an_ideal_solar_cell_0.5_μm_thick_by_direct_absorption_percent": 1.8}, "ground_state": {"method": "r²SCAN+rVV10", "program": "dft", "energy_above_hull_meV_per_atom": 121, "magnetic_order": "none"}, "notes_on_the_results": {"notes": ["Every transition is moved up by 1.21 eV, which makes the least direct gap 2.91 eV, as in HSE06. That is also its band gap.", "The transition across r²SCAN+rVV10's least direct gap, at the zone-boundary point k = (0.5, 0, −0.5), is forbidden or nearly so: its Kane energy 2|p|²/m is under 0.01 eV. The first transition at that point whose mean Kane energy is 1 eV or more lies 1.09 eV higher.", "Direct absorption that is under 1 per μm, but can still matter in a thick piece, begins at the least direct gap of 2.91 eV.", "Some polarisation reaches 1 per μm at 3.44 eV, and at 4.00 eV all of them do, a spread of 0.56 eV. The first polarisation lies at 47° from b and the last at 51° from a, 87° apart.", "Up to 10 eV, the mean ε₂, smoothed, has peaks of 3.9 at 4.5 eV, 2.2 at 6.3 eV, 1.8 at 6.9 eV and 2.0 at 8.2 eV.", "Sunlight (AM1.5G) offers 2.4 mA/cm² above the band gap of 2.90 eV, of which a film 500 nm thick on a mirror, with no reflection at its front, absorbs 0.7. With only the radiative loss of a perfect absorber with that gap, a film's efficiency would be 1.8%.", "Local fields would lower the index and the absorption most for light polarised perpendicular to its chains. With an empty 5f shell, the real absorption can begin far under HSE06's gap. UO₃'s begins about 1 eV under it (Wei et al., Chem. Sci. 16, 6744, 2025), and uranyl salts absorb from 2.5 eV (Skrodzki et al., Sci. Rep. 8, 11629, 2018), though our HSE06 gives UO₂F₂ a gap of 5.0 eV. If p, d or f levels of uranium form a band edge, spin–orbit coupling mixes them, which can brighten a weak or forbidden transition, though not one that parity forbids, and can shrink the spread between polarisations. r²SCAN+rVV10 misplaces the f levels of uranium, so the transitions from or to them are unreliable.", "Spin–orbit coupling, which is left out, narrows the least direct gap by 0.18 eV, and may move the onsets by as much. The Abbe number would be lower, with the edge so near to blue light."]}, "run_times": {"this_property": ["HSE06 single point with band energies (47 atoms, 30 k-points, bands at 7 k-points): 5.6 min on 32 vCPUs (AMD EPYC).", "r²SCAN+rVV10 single point with independent-particle optics, 2 runs (47 atoms, 40 k-points): 37 s (1 k-point for the optics, 72 empty bands) and 4.5 min (121 empty bands) on 16 vCPUs (AMD EPYC).", "Together these used 4.4 vCPU-hours."]}}